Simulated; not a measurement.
{"formula": "ThP2S6", "space_group": "P4_2/m", "property": "lattice thermal conductivity", "of": {"temperature_K": 600}, "method": {"name": "the phonons' Boltzmann equation with three-phonon, four-phonon and isotope scattering, and wave-like tunnelling between branches, on forces from r²SCAN+rVV10", "program": "The DFT code, phono3py 4.13 and FourPhonon 1.3, with our own scripts for the force constants", "known_error": "In our test of r²SCAN near 300 K on 7 crystals with such strongly damped phonons, it was typically a factor of 1.4 from the measured value, and mostly too low."}, "notes": ["The crystal is taken as perfectly ordered, and any mixing of its elements on one kind of site, as in a solid solution, would usually lower the conductivity, and greatly if their masses differ widely.", "The conductivity is a mean over directions, for the perfect lattice as it is at 0 K, whether or not that survives to this temperature.", "The force constants were fitted to the forces in 78 randomly displaced supercells, with Born charges found by perturbation theory with r²SCAN.", "The strongest bonds set the cubic forces' share, which says little of a loosely held atom.", "The carriers' medians are weighted by the heat that each mode carries, and that of the free path needn't be the product of the other two. These medians follow whichever modes still carry the heat, so more scattering can raise them.", "Branches are counted from the lowest at each wavevector.", "The phonons' mesh has 405 wavevectors, and a listed mode's share of the heat is that of all its equivalent wavevectors together. The modes nearest Γ also stand for the longer waves that the mesh misses, so their shares, and those of the lowest frequencies, depend on the mesh. The four-phonon rates are sampled at random, so the lifetime and share of a mode that is scattered mostly that way can be far off.", "Tunnelling between branches is in the conductivity, and is left out of the shares of the heat and of the medians.", "An element's sites are numbered in the order in which the structure lists them.", "Wavevectors q are in the reciprocal axes of the conventional cell.", "The vibrations are calculated without spin–orbit coupling, which can shift them with such heavy atoms.", "The remaining notes are on the crystal's structure and ground state.", "The gap in r²SCAN+rVV10 is typically 20 to 30% too narrow, by our tests."], "caution": "Some of these results are doubtful; see the notes after them.", "structure": {"cell": {"a": 6.887, "c": 9.926}, "sites": [["Th", "2e", 0, 0, 0.25], ["P", "4j", 0.0631, 0.3501, 0], ["S", "4j", 0.1787, 0.8237, 0], ["S", "8k", 0.2205, 0.3251, 0.1697]], "relaxed_in": "r²SCAN+rVV10", "starting_structure": "a calculated one from the Materials Project"}, "values": {"conductivity_W_per_m_K": 0.97, "conductivity_by_axis_W_per_m_K": {"a": 0.86, "b": 0.86, "c": 1.2}, "isotopically_pure_conductivity_W_per_m_K": 0.97, "conductivity_in_100_nm_grains_W_per_m_K": 0.75, "conductivity_by_axis_within_one_100_nm_grain_W_per_m_K": {"a": 0.66, "b": 0.66, "c": 0.91}, "frequency_below_which_heat_is_carried_in_100_nm_grains_cm-1": {"50%": 32, "90%": 146}, "percent_of_heat_by_the_lowest_three_branches_in_100_nm_grains": 77, "lattice_thermal_diffusivity_mm2_per_s": 0.64, "isochoric_heat_capacity_MJ_per_m3_K": 1.51, "heat_carriers": {"median_free_path_nm": 29, "median_speed_km_per_s": 1.9, "median_lifetime_ps": 13, "percent_of_heat_capacity_that_carries_half_the_heat": 0.49}, "frequency_below_which_heat_is_carried_cm-1": {"50%": 28, "90%": 69}, "percent_of_heat_by_frequency_cm-1": {"0 to 20": 31, "20 to 40": 46, "40 to 60": 10, "60 to 80": 4, "80 to 100": 1, "100 to 120": 0, "120 to 140": 1, "140 to 160": 1, "160 to 180": 1, "180 to 200": 2, "over 200": 5}, "percent_of_heat_by_branch": {"1": 27, "2": 24, "3": 32, "4": 1, "5": 2, "6": 1, "7 to 54": 13}, "modes_that_carry_the_most_heat": [{"branch": 3, "at": "q = (1/9, 0, 0)", "equivalent_wavevectors": 4, "frequency_cm-1": 17, "speed_km_per_s": 3.1, "lifetime_ps": 44, "percent_of_heat": 7.2}, {"branch": 3, "at": "q = (1/9, 0, 1/5)", "equivalent_wavevectors": 8, "frequency_cm-1": 35, "speed_km_per_s": 3.9, "lifetime_ps": 13, "percent_of_heat": 7.1}, {"branch": 2, "at": "q = (1/9, 0, 1/5)", "equivalent_wavevectors": 8, "frequency_cm-1": 18, "speed_km_per_s": 2.0, "lifetime_ps": 25, "percent_of_heat": 3.5}, {"branch": 3, "at": "q = (0, 0, 1/5)", "equivalent_wavevectors": 2, "frequency_cm-1": 32, "speed_km_per_s": 4.5, "lifetime_ps": 14, "percent_of_heat": 3.4}, {"branch": 3, "at": "q = (1/9, 1/9, 1/5)", "equivalent_wavevectors": 8, "frequency_cm-1": 37, "speed_km_per_s": 3.5, "lifetime_ps": 8.4, "percent_of_heat": 3.2}, {"branch": 2, "at": "q = (1/9, 0, 0)", "equivalent_wavevectors": 4, "frequency_cm-1": 11, "speed_km_per_s": 2.0, "lifetime_ps": 43, "percent_of_heat": 3.0}, {"branch": 3, "at": "q = (1/9, 1/9, 0)", "equivalent_wavevectors": 4, "frequency_cm-1": 20, "speed_km_per_s": 2.5, "lifetime_ps": 29, "percent_of_heat": 2.9}, {"branch": 1, "at": "q = (1/9, 0, 1/5)", "equivalent_wavevectors": 8, "frequency_cm-1": 15, "speed_km_per_s": 1.9, "lifetime_ps": 22, "percent_of_heat": 2.9}], "heat_capacity_weighted_anharmonic_linewidth_percent_of_frequency": 4.6, "that_linewidth_without_four_phonon_scattering_percent": 2.9, "cubic_forces_at_classical_thermal_displacements_percent_of_harmonic": 22, "four_phonon_percent_of_heat_carrying_phonons_scattering": 25, "tunnelling_percent_of_conductivity": 15}, "ground_state": {"method": "r²SCAN+rVV10", "program": "dft", "energy_above_hull_meV_per_atom": 0, "magnetic_order": "none"}, "notes_on_the_results": {"notes": ["The conductivity would be 35% higher without four-phonon scattering, and unchanged in the relaxation-time approximation.", "Our own correction for the longest sound waves, which phono3py's mesh samples poorly, gives 14% of the conductivity.", "The grains' walls are taken to scatter every phonon. The conductivity in grains includes 0.15 W/(m K) of tunnelling, which was calculated again with the walls' scattering added to the modes' widths. The values by axis within one grain include tunnelling.", "Tunnelling isn't calculated again for the mean values without four-phonon scattering and with one isotope of each element, but is held at 0.15 W/(m K).", "By the fitted force constants, the lowest optical mode at Γ is 48 cm⁻¹, with 58% of its kinetic energy on S (58% on S2) and 39% on Th; and the lowest mode of the waves that double the cell, at X, is 21 cm⁻¹, moving the atoms mostly perpendicular to c, with 59% of its kinetic energy on Th and 32% on S (18% on S2 and 14% on S1). Under 40 cm⁻¹ the fit can be off by tens of cm⁻¹, and can hide a weak instability. A mode can be low because its atoms are heavy, so these shares needn't show which atom is held most loosely.", "At 600 K its phonons are strongly damped. Heat then also shifts their frequencies, which is left out, and can change the value by a third or more.", "A separate calculation of its harmonic spectrum, by frozen waves, found no imaginary mode at its own wavevectors."]}, "run_times": {"this_property": ["Drawing of randomly displaced supercells: 2 s on 4 vCPUs (AMD EPYC).", "r²SCAN+rVV10 single point, 82 runs: from 8 s (54 atoms, 6 k-points) to 44 s (90 atoms, 12 k-points) on 16 vCPUs, summing to 25 min.", "r²SCAN DFPT permittivity and Born charges with their ground state (18 atoms, 36 k-points, further k-points of its own for the field's response): 22 s on 16 vCPUs (AMD EPYC).", "phono3py and FourPhonon, phonon Boltzmann transport with three-phonon scattering and randomly sampled four-phonon processes, after a fit of force constants to given forces (18 atoms, 405 three-phonon q-points): 12 min on 16 vCPUs (AMD EPYC).", "Together these used 10 vCPU-hours."]}}